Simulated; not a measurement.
{"formula": "Ru2TiSn", "space_group": "Fm-3m", "property": "Seebeck coefficient against doping and temperature", "of": {"carriers": "electrons"}, "method": {"name": "Boltzmann equation at a constant relaxation time, on HSE06's bands with spin–orbit coupling, as our own script fitted them to its levels and r²SCAN's", "program": "The DFT code and BoltzTraP2 26.3.1", "known_error": "In our tests on five undoped semimetals at 300 K, it had the wrong sign in two, and missed the measured coefficients by 8 to 79 μV/K, while it gave another, Fe₂VAl, a false gap of about 1 eV. In later tests with the DFT code on ScAs and WSi₂, whose bands overlap by over 1 eV, it had the right signs, and missed their small coefficients by up to 7 μV/K. In our tests on 16 doped crystals with gaps under 1 eV in r²SCAN, it missed 66 measured coefficients by 20 μV/K in the median, and nine in ten by under 70."}, "notes": ["BoltzTraP2 interpolated the bands from 159 k-points that symmetry leaves distinct, and misses further points near the edges by about 2 meV.", "In an intermetallic compound of a transition metal, HSE06 can make the gap far too wide.", "Each mass is that of one parabolic band with as many electrons and the same conductivity or Seebeck coefficient. Those are of the electrons alone, and count the undoped crystal's own among them.", "While one sign of carrier conducts, the coefficient depends on how the relaxation time changes with energy, and not on its length. The second set of values has scattering in proportion to the density of states, which in doped crystals missed measurements by more, nearly always falling short, and sometimes had the wrong sign.", "Doping only moves the Fermi level in the static crystal's bands, which is crude at 10²¹ per cm³. Phonon drag and polarons are left out, and whether the crystal can be so doped or so heated isn't calculated.", "The remaining notes are on the crystal's structure and ground state.", "In an intermetallic compound, boride, carbide or silicide of a transition metal, the gap in r²SCAN can be too wide as well as too narrow."], "caution": "Some of these results are doubtful; see the notes after them.", "structure": {"cell": {"a": 6.252}, "sites": [["Ru", "8c", 0.25, 0.25, 0.25], ["Ti", "4a", 0, 0, 0], ["Sn", "4b", 0.5, 0.5, 0.5]], "relaxed_in": "r²SCAN", "starting_structure": "a calculated one from the Materials Cloud three-dimensional crystals database, as copied in the data set Massive Atomic Diversity"}, "values": {"net_doping_per_cm3": [1e+18, 1e+19, 1e+20, 1e+21], "seebeck_coefficient_microvolt_per_K": {"300 K": [-718, -520, -323, -138], "600 K": [-364, -589, -398, -204], "900 K": [232, -91, -426, -244]}, "seebeck_coefficient_with_scattering_by_density_of_states_microvolt_per_K": {"300 K": [-673, -475, -280, -108], "600 K": [573, -347, -355, -165], "900 K": [366, 411, -83, -199]}, "conductivity_over_relaxation_time_1e18_per_ohm_m_s": {"300 K": [0.025, 0.25, 2.5, 24], "600 K": [0.033, 0.22, 2.2, 21], "900 K": [0.54, 0.42, 1.9, 18]}, "undoped_seebeck_coefficient_microvolt_per_K": {"600 K": 369, "900 K": 255}, "undoped_seebeck_coefficient_with_scattering_by_density_of_states_microvolt_per_K": {"600 K": 543, "900 K": 358}, "undoped_conductivity_over_relaxation_time_1e18_per_ohm_m_s": {"600 K": 0.041, "900 K": 0.59}, "undoped_carriers_of_each_sign_per_cm3": {"600 K": 2.9e+17, "900 K": 4.6e+18}, "fermi_level_above_the_conduction_band_bottom_eV": {"300 K": [-0.15, -0.09, -0.03, 0.05], "600 K": [-0.36, -0.24, -0.12, 0.01], "900 K": [-0.47, -0.4, -0.23, -0.04]}, "conductivity_mass_in_electron_masses": {"300 K": [1.1, 1.1, 1.1, 1.2], "600 K": [1.3, 1.3, 1.3, 1.4], "900 K": [1.5, 1.5, 1.5, 1.6]}, "seebeck_mass_in_electron_masses": {"300 K": [5.7, 5.7, 5.7, 5.4], "600 K": [5.1, 5.1, 5.1, 5.0], "900 K": [4.7, 4.7, 4.7, 4.6]}, "highest_power_factor_over_relaxation_time_1e10_W_per_m_K2_s": {"300 K": 46, "600 K": 86, "900 K": 110}, "doping_at_that_power_factor_per_cm3": {"300 K": 8e+20, "600 K": 1e+21, "900 K": 1e+21}, "seebeck_coefficient_at_that_power_factor_microvolt_per_K": {"300 K": -158, "600 K": -204, "900 K": -244}, "gap_of_these_bands_eV": 0.66}, "ground_state": {"method": "r²SCAN", "program": "dft", "energy_above_hull_meV_per_atom": 0, "magnetic_order": "none"}, "notes_on_the_results": {"notes": ["The bands are r²SCAN's, corrected by a fit to HSE06's own levels at 69 k-points. Near the edges the fit misses a point that is left out of it by about 7 meV, on average.", "The bands have a gap of 0.66 eV, against a gap of 0.14 eV in r²SCAN with spin–orbit coupling.", "Within 0.3 eV of their bottom, the conduction bands have minima at X (3 valleys), at Γ (one valley, 0.04 eV higher) and at X (3 valleys, 0.13 eV higher). Valleys with a barrier of under 15 meV between them count as one.", "The undoped crystal's own electrons and holes change the coefficient by 10 μV/K or more up to 10¹⁸ per cm³ at 600 K and up to 10²⁰ at 900 K, and the second set's often at heavier doping and lower temperature too. Those values, of which some even have their sign reversed, hang on the gap, and on giving electrons and holes the same relaxation time.", "The undoped values hang on the gap, and the coefficient above all on the assumption that electrons and holes have the same relaxation time. At 300 K the gap is too wide for the sums to give them.", "The highest power factor is sought among the dopings of 10¹⁷ to 10²¹ per cm³ that give the coefficient the carriers' own sign, and leave the Fermi level within 0.5 eV of the gap. At 600 and 900 K it is still rising at one of those limits."]}, "run_times": {"this_property": ["r²SCAN+SOC single point with band energies, 7 runs (4 atoms, 7×7×7 k-mesh): from 6 s (bands at 4 k-points) to 23 s (bands at 85 k-points) on 4 vCPUs (AMD EPYC), summing to 76 s.", "Gaussian-process model of a hybrid's correction to the bands, 4 runs: 1 s each on 4 vCPUs (Intel Xeon), summing to 4 s.", "HSE06+SOC single point with band energies, 3 runs (4 atoms, 5×5×5 k-mesh, light settings): from 37 s (bands at 18 k-points) to 48 s (bands at 23 k-points) on 16 vCPUs (AMD EPYC), summing to 2.1 min.", "BoltzTraP2, band interpolation and Boltzmann transport (4 atoms, 8 bands, 159 irreducible k-points): 18 s on 4 vCPUs (Intel Xeon).", "BoltzTraP2, band interpolation and search for valleys (4 atoms, 8 bands, 159 irreducible k-points): 21 s on 4 vCPUs (Intel Xeon).", "Together these used 42 vCPU-minutes."]}}